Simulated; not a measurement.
{"formula": "Hf7ZrO16", "space_group": "P1", "property": "point defect", "of": {"defect": "Al on Zr's site"}, "method": {"name": "DD-RSH-CAM supercell at one k-point, with the atoms held where r²SCAN left them after a search in PBEsol, and corrected for its size", "program": "VASP 6.6.1, with our DFT code for the band gap and the permittivities, and pydefect 0.10.1 for the correction", "known_error": "Four deep acceptors' levels were 0.4 to 1.2 eV deeper than measured."}, "notes": ["Charges from +1 to −1 were calculated, in a supercell of 96 atoms whose images lie 10.1 Å apart. There, at one mean-value k-point, away from Γ, VASP relaxed eight defect structures with PBEsol, and then, with r²SCAN, the best at each charge that the defect held. A relaxation stops, often at its first step in the second functional, once it is predicted to gain under 4 meV more in the first or 8 meV in the second, and that gain is counted. One that runs out of steps may have up to 50 meV left. The size correction (after Kumagai and Oba) uses a static permittivity of 20 to 24 by axis.", "This Al has no valence electron left to give once the defect's charge is −1, so at +1 the further holes are on the host's atoms, some of which may have formed a new bond. Only the nearest neighbours are listed, so longer bonds may be left out.", "The remaining notes are on the crystal's structure and ground state.", "The gap in r²SCAN is typically 20 to 30% too narrow, by our tests."], "caution": "Some of these results are doubtful; see the notes after them.", "structure": {"cell": {"a": 7.137, "b": 7.146, "c": 7.276, "alpha": 119.25, "beta": 119.16, "gamma": 90.33}, "sites": [["Hf", "1a", 0, 0, 0], ["Hf", "1a", 0.0167, 0.0165, 0.4999], ["Hf", "1a", 0.0326, 0.5323, 0.5653], ["Hf", "1a", 0.0493, 0.5493, 0.065], ["Hf", "1a", 0.4997, 0.4991, 0.0001], ["Hf", "1a", 0.5324, 0.0313, 0.5646], ["Hf", "1a", 0.5497, 0.0486, 0.0646], ["Zr", "1a", 0.5174, 0.5161, 0.5013], ["O", "1a", 0.0004, 0.8604, 0.6645], ["O", "1a", 0.1216, 0.3709, 0.7642], ["O", "1a", 0.1782, 0.928, 0.3012], ["O", "1a", 0.1861, 0.5481, 0.398], ["O", "1a", 0.3207, 0.1787, 0.1639], ["O", "1a", 0.3693, 0.7268, 0.8975], ["O", "1a", 0.389, 0.1384, 0.8005], ["O", "1a", 0.4096, 0.6602, 0.2634], ["O", "1a", 0.5011, 0.359, 0.6654], ["O", "1a", 0.6224, 0.8726, 0.7653], ["O", "1a", 0.6784, 0.4272, 0.2992], ["O", "1a", 0.6877, 0.0481, 0.3991], ["O", "1a", 0.8202, 0.6811, 0.1643], ["O", "1a", 0.8688, 0.2279, 0.8988], ["O", "1a", 0.8918, 0.6402, 0.802], ["O", "1a", 0.9104, 0.1598, 0.2646]], "relaxed_in": "r²SCAN", "starting_structure": "an ordered model of a disordered alloy, made by putting other elements into a structure from the Materials Project or the Crystallography Open Database and relaxing it with the learned potential PET-OMat"}, "values": {"host_band_gap_eV": 6.95, "stable_charges": [1, -1], "transition_levels": [{"charges": "+1/-1", "above_valence_band_eV": 1.99, "below_conduction_band_eV": 4.96}]}, "ground_state": {"method": "r²SCAN", "program": "our DFT code", "energy_above_hull_meV_per_atom": 20, "magnetic_order": "none"}, "notes_on_the_results": {"notes": ["VASP then ran DD-RSH-CAM on three of the defect's structures and on the perfect cell, with the atoms held. Those are the states that were stable in r²SCAN or might become so, and the hybrid hasn't tested any other charge. The valence-band top is the perfect cell's highest level, moved by r²SCAN's step from its k-point to the true top, and the gap of 7.0 eV is DD-RSH-CAM's by our DFT code. These values leave out spin–orbit coupling, which narrows the ground state's gap by 0.04 eV. DD-RSH-CAM's share of exact exchange falls from 100% at short range to 21% at long range, which is the inverse of the crystal's electronic permittivity, and is half way between at 0.3 Å. Where a band edge is made of d levels whose shell isn't full, DD-RSH-CAM's gap can be far too wide: by 1 to 3 eV in the monoxides from MnO to NiO (Liu et al., 2020, J. Phys.: Condens. Matter 32, 015502). In our tests it is 0.7 eV too wide in TiO₂, whose shell is empty, and in LiCoO₂, whose cobalt has no moment, it is 6.5 eV where HSE06 gives 4.2.", "As the Fermi level rises through the gap, the defect's charge goes from +1 to −1. (+1/−1) lies 1.99 eV above the valence-band top and 4.96 eV below the conduction-band bottom. It takes more than one electron at once (negative U), and there the charge 0 lies 0.16 eV higher.", "Counting from the valence-band top, the study from r²SCAN's energies, in HSE06's gap of 5.9 eV, has (+1/−1) at 1.09 eV. That puts (+1/−1) 4.82 eV below HSE06's conduction-band bottom.", "At a charge of −1, it has 6 O at 1.91 to 2.15 Å, where Zr had 7 O at 2.04 to 2.26 Å, and lies 0.3 Å off the site. At a charge of +1, it has 6 O at 1.83 to 2.24 Å, where Zr had 7 O at 2.04 to 2.26 Å, and lies 0.4 Å off the site, and one O atom has moved 1.0 Å off its site.", "At a charge of +1, DD-RSH-CAM leaves a force of 1.5 eV/Å, net of any in the perfect cell, on an atom, so that state might gain up to some tenths of an eV by relaxing."]}, "run_times": {"this_property": ["Our DFT code, r²SCAN DFPT permittivity and Born charges with their ground state (24 atoms, 48 k-points, 48-point k-mesh for the density and further k-points of its own for the field's response): 5 s on one H100 GPU.", "Our DFT code, RPA@r²SCAN dielectric matrix at one q-point with its ground state (24 atoms, 4 k-points, 1,117 empty bands, 150 eV screening cutoff): 52 s on 16 vCPUs (AMD EPYC).", "Our DFT code, DD-RSH-CAM single point (24 atoms, 3×3×3 k-mesh): 3.0 min on 16 vCPUs (AMD EPYC).", "Our DFT code, DD-RSH-CAM's screened stand-in single point with band energies (24 atoms, 3×3×3 k-mesh, bands at 3 k-points): 3.6 min on 16 vCPUs (Intel Xeon).", "Our DFT code, r²SCAN single point (24 atoms, 48 k-points): 9 s on 16 vCPUs (AMD EPYC).", "Our DFT code, HSE06 single point with band energies (24 atoms, 3×3×3 k-mesh, bands at 3 k-points): 2.9 min on 16 vCPUs (AMD EPYC).", "Our DFT code, r²SCAN single point with band energies (24 atoms, 4×4×4 k-mesh, bands at 4 k-points): 17 s on 16 vCPUs (AMD EPYC).", "Our DFT code, r²SCAN DFPT Γ-point phonons, permittivity and Born charges with their ground state (24 atoms, 48 k-points, 48-point k-mesh for the density and further k-points of its own for the field's response): 2.4 min on 16 vCPUs (AMD EPYC).", "pydefect, finite-size charge corrections, 9 runs: 2 to 3 s each on 4 vCPUs, summing to 21 s.", "Its runs, timed or not, include those on the perfect crystal, and the semilocal search for the defect's structures."]}}